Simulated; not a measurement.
{"formula": "Eu2ZnGe2OS6", "space_group": "P-42_1m", "property": "magnetic order and moments", "units": {"net spin moment": "μB per formula unit", "spin moment of Eu": "μB"}, "notes": ["An atom's calculated moment is the spin within a sphere whose radius is about 0.4 of its shortest bond. That isn't what is measured: in an ionic crystal it leaves out part of the ion's spin, a tenth in one test. So no difference from a measured moment is worked out.", "A ground state's magnetic order is among collinear orders.", "A ground state's net spin moment is of the spins alone.", "A ground state's spin moment of Eu is of the spin within an atomic sphere.", "A hybrid's magnetic order is among a few collinear orders from r²SCAN's search.", "The starting structure is a measured one from the Crystallography Open Database, with 24 atoms in the primitive cell.", "Each ground state has the lowest of a few collinear magnetic orders, which needn't be the real crystal's.", "A method without structure_from relaxed the crystal itself. Its time sums all of its runs on this crystal, with any search of magnetic orders. A method with structure_from starts from that ground state, whose runs its time leaves out, and so does one with relaxed_again_from, which then relaxes the crystal by its own method. Runs on elements and free atoms, which many crystals share, are mostly left out too. Machines differ, so like runs' times can differ severalfold. K-points are counted before symmetry."], "notes_on_several_methods": [{"methods": ["LDA", "AM05", "BLYP", "PBE", "PBEsol", "revPBE", "RPBE", "BEEF-vdW", "optB86b-vdW", "optB88-vdW", "PBE+D3", "rev-vdW-DF2", "revPBE+D3", "rVV10", "vdW-DF-cx", "vdW-DF2", "vdW-DF3-opt2", "r²SCAN in VASP 6.6.1", "r²SCAN in ABINIT 10.8.3"], "note": "The ground state's runs didn't search the filling of the open d or f shell, so a state of lower energy, perhaps with a gap, may have been missed."}], "calculated": {"the local density approximation": [{"method": "LDA", "program": "our DFT code", "qualified_as": {"magnetic order": "undecided", "net spin moment": "in its own antiferromagnetic order"}, "values": {"magnetic order": "antiferromagnetic", "net spin moment": 0.0, "spin moment of Eu": 6.64}, "vCPU_hours": 3.4, "longest_run": "Our DFT code, LDA single point with band energies (48 atoms, 96 k-points, bands at 47 k-points, spin-polarised): 3.0 min on 16 vCPUs (AMD EPYC)"}], "GGAs": [{"method": "AM05", "program": "VASP 6.6.1", "qualified_as": {"magnetic order": "undecided", "net spin moment": "in its own antiferromagnetic order"}, "values": {"magnetic order": "antiferromagnetic", "net spin moment": 0.0, "spin moment of Eu": 6.69}}, {"method": "BLYP", "program": "our DFT code", "qualified_as": {"magnetic order": "undecided", "net spin moment": "in its own antiferromagnetic order"}, "values": {"magnetic order": "antiferromagnetic", "net spin moment": 0.0, "spin moment of Eu": 6.77}, "vCPU_hours": 3.7, "longest_run": "Our DFT code, BLYP single point with band energies (48 atoms, 72 k-points, bands at 70 k-points, spin-polarised): 3.7 min on 16 vCPUs (AMD EPYC)"}, {"method": "PBE", "program": "VASP 6.6.1", "qualified_as": {"magnetic order": "undecided", "net spin moment": "in its own antiferromagnetic order"}, "values": {"magnetic order": "antiferromagnetic", "net spin moment": 0.0, "spin moment of Eu": 6.71}}, {"method": "PBE", "program": "our DFT code", "qualified_as": {"magnetic order": "undecided", "net spin moment": "in its own antiferromagnetic order"}, "values": {"magnetic order": "antiferromagnetic", "net spin moment": 0.0, "spin moment of Eu": 6.74}, "vCPU_hours": 3.3, "longest_run": "Our DFT code, PBE single point with band energies (48 atoms, 100 k-points, bands at 43 k-points, spin-polarised): 2.9 min on 16 vCPUs (AMD EPYC)"}, {"method": "PBEsol", "program": "our DFT code", "qualified_as": {"magnetic order": "undecided", "net spin moment": "in its own antiferromagnetic order"}, "values": {"magnetic order": "antiferromagnetic", "net spin moment": 0.0, "spin moment of Eu": 6.68}, "vCPU_hours": 3.3, "longest_run": "Our DFT code, PBEsol single point with band energies (48 atoms, 100 k-points, bands at 47 k-points, spin-polarised): 3.0 min on 16 vCPUs (AMD EPYC)"}, {"method": "PBEsol", "program": "VASP 6.6.1", "qualified_as": {"magnetic order": "undecided", "net spin moment": "in its own antiferromagnetic order"}, "values": {"magnetic order": "antiferromagnetic", "net spin moment": 0.0, "spin moment of Eu": 6.65}}, {"method": "revPBE", "program": "our DFT code", "qualified_as": {"magnetic order": "undecided", "net spin moment": "in its own antiferromagnetic order"}, "caution": "Some of these results are doubtful; see the notes after them.", "values": {"magnetic order": "antiferromagnetic", "net spin moment": 0.0, "spin moment of Eu": 6.78}, "vCPU_hours": 3.6, "longest_run": "Our DFT code, revPBE single point with band energies (24 atoms, 160 k-points, bands at 94 k-points, spin-polarised): 2.9 min on 16 vCPUs (Intel Xeon)", "notes_on_the_results": {"notes": ["The order that is lowest in the list has no final run to set against this one, so the pattern of the opposed spins is in doubt."]}}, {"method": "RPBE", "program": "our DFT code", "qualified_as": {"magnetic order": "undecided", "net spin moment": "in its own antiferromagnetic order"}, "caution": "Some of these results are doubtful; see the notes after them.", "values": {"magnetic order": "antiferromagnetic", "net spin moment": 0.0, "spin moment of Eu": 6.79}, "vCPU_hours": 4.5, "longest_run": "Our DFT code, RPBE single point with band energies (24 atoms, 160 k-points, bands at 94 k-points, spin-polarised): 6.7 min on 16 vCPUs (Intel Xeon)", "notes_on_the_results": {"notes": ["The order that is lowest in the list has no final run to set against this one, so the pattern of the opposed spins is in doubt."]}}], "GGAs with dispersion forces": [{"method": "BEEF-vdW", "program": "VASP 6.6.1", "qualified_as": {"magnetic order": "undecided", "net spin moment": "in its own antiferromagnetic order"}, "caution": "Some of these results are doubtful; see the notes after them.", "values": {"magnetic order": "antiferromagnetic", "net spin moment": 0.0, "spin moment of Eu": 6.81}, "notes_on_the_results": {"notes": ["The order that is lowest in the list has no final run to set against this one, so the pattern of the opposed spins is in doubt."]}}, {"method": "optB86b-vdW", "program": "VASP 6.6.1", "qualified_as": {"magnetic order": "undecided", "net spin moment": "in its own antiferromagnetic order"}, "values": {"magnetic order": "antiferromagnetic", "net spin moment": 0.0, "spin moment of Eu": 6.69}}, {"method": "optB88-vdW", "program": "VASP 6.6.1", "qualified_as": {"magnetic order": "undecided", "net spin moment": "in its own antiferromagnetic order"}, "values": {"magnetic order": "antiferromagnetic", "net spin moment": 0.0, "spin moment of Eu": 6.7}}, {"method": "PBE+D3", "program": "our DFT code", "qualified_as": {"magnetic order": "undecided", "net spin moment": "in its own antiferromagnetic order"}, "values": {"magnetic order": "antiferromagnetic", "net spin moment": 0.0, "spin moment of Eu": 6.7}, "vCPU_hours": 3.8, "longest_run": "Our DFT code, PBE+D3 single point with band energies (48 atoms, 100 k-points, bands at 43 k-points, spin-polarised): 3.9 min on 16 vCPUs (Intel Xeon)"}, {"method": "rev-vdW-DF2", "program": "VASP 6.6.1", "qualified_as": {"magnetic order": "undecided", "net spin moment": "in its own antiferromagnetic order"}, "values": {"magnetic order": "antiferromagnetic", "net spin moment": 0.0, "spin moment of Eu": 6.69}}, {"method": "revPBE+D3", "program": "our DFT code", "qualified_as": {"magnetic order": "undecided", "net spin moment": "in its own antiferromagnetic order"}, "values": {"magnetic order": "antiferromagnetic", "net spin moment": 0.0, "spin moment of Eu": 6.71}, "vCPU_hours": 4.2, "longest_run": "Our DFT code, revPBE+D3 single point with band energies (48 atoms, 100 k-points, bands at 47 k-points, spin-polarised): 4.9 min on 16 vCPUs (Intel Xeon)"}, {"method": "rVV10", "program": "VASP 6.6.1", "qualified_as": {"net spin moment": "in its own antiferromagnetic order"}, "values": {"magnetic order": "antiferromagnetic", "net spin moment": 0.0, "spin moment of Eu": 6.65}}, {"method": "vdW-DF-cx", "program": "VASP 6.6.1", "qualified_as": {"magnetic order": "undecided", "net spin moment": "in its own antiferromagnetic order"}, "values": {"magnetic order": "antiferromagnetic", "net spin moment": 0.0, "spin moment of Eu": 6.68}}, {"method": "vdW-DF2", "program": "VASP 6.6.1", "qualified_as": {"magnetic order": "undecided", "net spin moment": "in its own antiferromagnetic order"}, "values": {"magnetic order": "antiferromagnetic", "net spin moment": 0.0, "spin moment of Eu": 6.71}}, {"method": "vdW-DF3-opt2", "program": "VASP 6.6.1", "qualified_as": {"magnetic order": "undecided", "net spin moment": "in its own antiferromagnetic order"}, "values": {"magnetic order": "antiferromagnetic", "net spin moment": 0.0, "spin moment of Eu": 6.68}}], "meta-GGAs": [{"method": "LAK", "program": "VASP 6.6.1", "qualified_as": {"magnetic order": "undecided"}, "values": {"magnetic order": "ferromagnetic", "net spin moment": 14.0, "spin moment of Eu": 6.85}}, {"method": "r²SCAN", "program": "our DFT code", "qualified_as": {"magnetic order": "undecided"}, "values": {"magnetic order": "ferromagnetic", "net spin moment": 14.0, "spin moment of Eu": 6.81}, "vCPU_hours": 3.3, "longest_run": "Our DFT code, r²SCAN single point (24 atoms, 36 k-points, spin-polarised, light settings): 92 s on 4 vCPUs (Intel Xeon)"}, {"method": "r²SCAN", "program": "VASP 6.6.1", "qualified_as": {"magnetic order": "undecided"}, "values": {"magnetic order": "ferromagnetic", "net spin moment": 13.99, "spin moment of Eu": 6.78}}, {"method": "r²SCAN", "program": "ABINIT 10.8.3", "qualified_as": {"magnetic order": "undecided", "net spin moment": "in its own antiferromagnetic order"}, "values": {"magnetic order": "antiferromagnetic", "net spin moment": 0.0, "spin moment of Eu": 6.74}}, {"method": "r²SCAN+D3", "program": "our DFT code", "qualified_as": {"magnetic order": "undecided"}, "values": {"magnetic order": "ferromagnetic", "net spin moment": 14.0, "spin moment of Eu": 6.79}, "vCPU_hours": 2.9, "longest_run": "Our DFT code, r²SCAN+D3 single point (48 atoms, 36 k-points, spin-polarised): 1.9 min on 16 vCPUs (Intel Xeon)"}, {"method": "r²SCAN+D4", "program": "our DFT code", "qualified_as": {"magnetic order": "undecided"}, "values": {"magnetic order": "ferromagnetic", "net spin moment": 14.0, "spin moment of Eu": 6.8}, "vCPU_hours": 2.8, "longest_run": "Our DFT code, r²SCAN+D4 single point with band energies (24 atoms, 72 k-points, bands at 34 k-points, spin-polarised): 1.7 min on 16 vCPUs (Intel Xeon)"}, {"method": "r²SCAN+rVV10", "program": "our DFT code", "qualified_as": {"magnetic order": "undecided"}, "values": {"magnetic order": "ferromagnetic", "net spin moment": 14.0, "spin moment of Eu": 6.79}, "vCPU_hours": 2.7, "longest_run": "Our DFT code, r²SCAN+rVV10 single point (24 atoms, 16 k-points, spin-polarised): 75 s on 4 vCPUs (Intel Xeon)"}], "hybrid functionals": [{"method": "B3LYP", "program": "our DFT code", "qualified_as": {"magnetic order": "undecided"}, "values": {"magnetic order": "ferromagnetic", "net spin moment": 14.0, "spin moment of Eu": 6.89}, "vCPU_hours": 13, "longest_run": "Our DFT code, B3LYP single point (48 atoms, 4 k-points, spin-polarised): 4.8 min on 32 vCPUs (AMD EPYC)"}, {"method": "HSE06", "program": "our DFT code", "qualified_as": {"magnetic order": "undecided"}, "values": {"magnetic order": "ferromagnetic", "net spin moment": 14.0, "spin moment of Eu": 6.88}, "vCPU_hours": 18, "longest_run": "Our DFT code, HSE06 single point (48 atoms, 4 k-points, spin-polarised): 13 min on 32 vCPUs (Intel Xeon)"}, {"method": "HSE06+D3", "program": "our DFT code", "qualified_as": {"magnetic order": "undecided"}, "values": {"magnetic order": "ferromagnetic", "net spin moment": 14.0, "spin moment of Eu": 6.86}, "vCPU_hours": 20, "longest_run": "Our DFT code, HSE06+D3 single point (48 atoms, 4 k-points, spin-polarised): 6.7 min on 32 vCPUs (AMD EPYC)"}, {"method": "HSEsol", "program": "our DFT code", "qualified_as": {"magnetic order": "undecided"}, "values": {"magnetic order": "ferromagnetic", "net spin moment": 14.0, "spin moment of Eu": 6.86}, "vCPU_hours": 44, "longest_run": "Our DFT code, HSEsol relaxation (48 atoms, 4 k-points, spin-polarised, 8 steps): 36 min on 32 vCPUs (AMD EPYC)"}, {"method": "PBE0", "program": "our DFT code", "qualified_as": {"magnetic order": "undecided"}, "values": {"magnetic order": "ferromagnetic", "net spin moment": 14.0, "spin moment of Eu": 6.88}, "vCPU_hours": 16, "longest_run": "Our DFT code, PBE0 single point (24 atoms, 8 k-points, spin-polarised): 8.7 min on 16 vCPUs (AMD EPYC)"}, {"method": "r²SCAN0", "program": "our DFT code", "qualified_as": {"magnetic order": "undecided"}, "values": {"magnetic order": "ferromagnetic", "net spin moment": 14.0, "spin moment of Eu": 6.9}, "vCPU_hours": 25, "longest_run": "Our DFT code, r²SCAN0 single point (48 atoms, 4 k-points, spin-polarised): 19 min on 32 vCPUs (Intel Xeon)"}, {"method": "r²SCANh", "program": "our DFT code", "qualified_as": {"magnetic order": "undecided"}, "values": {"magnetic order": "ferromagnetic", "net spin moment": 14.0, "spin moment of Eu": 6.86}, "vCPU_hours": 13, "longest_run": "Our DFT code, r²SCANh single point (24 atoms, 8 k-points, spin-polarised): 6.4 min on 16 vCPUs (AMD EPYC)"}]}, "without_a_value": [{"methods": ["SCAN in VASP"], "why": "Our set-up doesn't run it."}, {"methods": ["revTPSS in VASP"], "why": "Our set-up doesn't run it."}, {"methods": ["MS2 in VASP"], "why": "Our set-up doesn't run it."}, {"methods": ["r²SCAN-L in VASP"], "why": "Our set-up doesn't run it."}, {"methods": ["OFR2 in VASP"], "why": "Our set-up doesn't run it."}, {"methods": ["linear response for U and V", "linear response for U and V in r²SCAN"], "why": "Our set-up doesn't run it: Linear response is set up here to give a U to the d shells of Sc to Cu, Y to Ag and Hf to Au, and this crystal has none of those."}]}